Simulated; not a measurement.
{"formula": "Sr2MgNi4Ge3", "space_group": "P-4m2", "property": "Bader charges", "method": {"name": "r²SCAN, with Bader's analysis of the density", "program": "our DFT code", "known_error": "In our tests on over 100 crystals, our DFT code's and VASP's mean charges of an element differed by 0.01 e in the median, and by about 0.3 e at most, in perchlorates, where our DFT code's match a calculation with all the electrons."}, "notes": ["Sites are numbered by element in the order of the structure's list, and are given only where an element's atoms differ by 0.05 e or more.", "A Bader charge is not an oxidation state: in a salt it's usually smaller, and in an alloy it also counts how the atoms share the space.", "Our own script averages the atoms' charges, and gives any maximum of the density on a bond between two like atoms of a non-metal or metalloid to those atoms.", "Electrons between the atoms, as in an electride, count as an atom's unless the density has a maximum there."], "values": {"mean_charges_e": {"Sr": 1.34, "Mg": 1.46, "Ni": -0.62, "Ge": -0.56}, "charges_of_unlike_sites_e": {"Ni1": -0.28, "Ni2": -0.29, "Ni3": -0.95, "Ge1": -0.83, "Ge2": -0.42}, "mean_basin_volumes_Å3": {"Sr": 17.5, "Mg": 6.7, "Ni": 17.9, "Ge": 21.1}}, "structure": {"cell": {"a": 4.201, "c": 10.024}, "sites": [["Sr", "2g", 0, 0.5, 0.2583], ["Mg", "1a", 0, 0, 0], ["Ni", "1c", 0.5, 0.5, 0.5], ["Ni", "1d", 0, 0, 0.5], ["Ni", "2g", 0, 0.5, 0.8605], ["Ge", "1b", 0.5, 0.5, 0], ["Ge", "2g", 0, 0.5, 0.6162]], "relaxed_in": "r²SCAN", "starting_structure": "a calculated one from the Alexandria database"}, "ground_state": {"method": "r²SCAN", "program": "our DFT code", "energy_above_hull_meV_per_atom": 86, "magnetic_order": "none"}, "run_times": {"this_property": ["Our DFT code, r²SCAN single point with Bader charges (10 atoms, 486 k-points): 56 s on 4 vCPUs (AMD EPYC)."]}}